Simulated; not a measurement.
{"formula": "CsInCl3", "space_group": "I4/m", "property": "the band gap as a Kohn–Sham gap plus an explicit derivative discontinuity", "method": {"name": "the GLLB-SC potential, starting from the crystal as relaxed in r²SCAN+rVV10", "program": "GPAW 26.7.0", "run_in": "GLLB-SC", "in_general": "Kuisma and colleagues' potential (2010) models exact exchange, and jumps when an electron is added. It runs self-consistently on the ground state's structure, in any antiferromagnetic order, without spin–orbit coupling. Against measured gaps (Tran and Blaha's list, 2017), at measured cells, ours err by 0.35 eV without bias for 29 common s–p semiconductors. They average 0.8 eV too high for 19 wide-gap insulators, and 0.9 too low for four copper(I) compounds. GPAW gives the levels and the discontinuity, and our own scripts find the band edges. Any check in JDFTx uses pseudopotentials from an atomic solver of our own, since it can't read GPAW's files."}, "values": {"band_gap_in_GLLB-SC_in_eV": 2.93, "excess_of_the_least_direct_gap_over_the_band_gap_in_GLLB-SC_in_eV": 0.11}, "structure": {"cell": {"a": 16.86, "c": 10.983}, "sites": [["Cs", "4d", 0, 0.5, 0.25], ["Cs", "16i", 0.1095, 0.2113, 0.2206], ["In", "2a", 0, 0, 0], ["In", "2b", 0, 0, 0.5], ["In", "8h", 0.0915, 0.6927, 0], ["In", "8h", 0.2451, 0.4165, 0], ["Cl", "4e", 0, 0, 0.2704], ["Cl", "8h", 0.048, 0.8358, 0], ["Cl", "8h", 0.0513, 0.3523, 0], ["Cl", "8h", 0.1368, 0.5521, 0], ["Cl", "8h", 0.2349, 0.7394, 0], ["Cl", "8h", 0.3631, 0.5619, 0], ["Cl", "16i", 0.0929, 0.698, 0.2328]], "relaxed_in": "r²SCAN+rVV10", "starting_structure": "a calculated one from the Open Quantum Materials Database"}, "notes_on_the_results": {"notes": ["Band gap in GLLB-SC, by GPAW, on the structure that r²SCAN+rVV10 gave: 2.93 eV, indirect, from the zone-boundary point k = (0.5, 0.5, 0) to the zone-boundary point k = (0.5, 0, 0.5). The least direct gap is 3.04 eV, at the zone-boundary point k = (0.5, 0, 0.5). Here k is in the reciprocal axes of the conventional cell.", "The Kohn–Sham levels lie 2.13 eV apart, and the derivative discontinuity raises the empty ones by 0.81 eV.", "Band gap in r²SCAN+rVV10 itself, by our DFT code in the ground state: 2.09 eV, indirect, from the zone-boundary point k = (0.5, 0.5, 0) to the zone-boundary point k = (0.5, 0, 0.5)."]}, "run_times": {"this_calculation": ["GPAW, GLLB-SC ground state and band-edge search (50 atoms, 3×3×3 k-mesh): 3.3 h on 32 vCPUs (Intel Xeon)."]}}